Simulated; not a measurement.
{"formula": "Sr2GaSiP", "space_group": "P2_1/m", "property": "point defect", "of": {"defect": "Si vacancy"}, "method": {"name": "HSE06 supercell at one k-point, with the atoms held where r²SCAN+rVV10 left them after a search in PBEsol, and corrected for its size", "program": "VASP 6.6.1, with our DFT code for the band gap and the permittivities, and pydefect 0.10.1 for the correction", "known_error": "Seven anion vacancies' levels were 0.5 eV from measured ones on average."}, "notes": ["Charges from +4 to +2 were calculated, in a supercell of 50 atoms whose images lie 10.9 Å apart. There, at one mean-value k-point, away from Γ, VASP relaxed seven defect structures with PBEsol, and then, with r²SCAN+rVV10, the best at each charge that the defect held. A relaxation stops, often at its first step in the second functional, once it is predicted to gain under 4 meV more in the first or 8 meV in the second, and that gain is counted. One that runs out of steps may have up to 50 meV left. The size correction (after Kumagai and Oba) uses a static permittivity of 17 to 26 by axis.", "A shallow level's depth isn't the hybrid's own, since the model takes its mass and permittivity from the study in r²SCAN."], "caution": "Some of these results are doubtful; see the notes after them.", "structure": {"cell": {"a": 7.446, "b": 4.199, "c": 9.317, "beta": 107.5}, "sites": [["Sr", "2e", 0.1842, 0.25, 0.4029], ["Sr", "2e", 0.231, 0.25, 0.964], ["Ga", "2e", 0.5024, 0.25, 0.7344], ["Si", "2e", 0.68, 0.25, 0.3004], ["P", "2e", 0.823, 0.25, 0.8232]], "relaxed_in": "r²SCAN+rVV10", "starting_structure": "a calculated one from the Alexandria database"}, "values": {"host_band_gap_eV": 0.44, "stable_charges": [2, 1, 0], "further_charges_may_be_stable": true, "transition_levels": [{"charges": "+2/+1", "above_valence_band_eV": 0.39, "below_conduction_band_eV": 0.05, "kind": "shallow donor"}, {"charges": "+1/0", "above_valence_band_eV": 0.43, "below_conduction_band_eV": 0.01, "kind": "shallow donor"}]}, "ground_state": {"method": "r²SCAN+rVV10", "program": "our DFT code", "energy_above_hull_meV_per_atom": 102, "magnetic_order": "none"}, "notes_on_the_results": {"notes": ["VASP then ran HSE06 on two of the defect's structures and on the perfect cell, with the atoms held. Those are the states that were stable in r²SCAN or might become so, and the hybrid hasn't tested any other charge. The valence-band top is the perfect cell's highest level, moved by r²SCAN's step from its k-point to the true top, and the gap of 0.4 eV is HSE06's by our DFT code.", "As the Fermi level rises through the gap, the defect's charge goes from +2 to +1, then 0. (+2/+1) is shallow: no supercell had that charge, and a hydrogen-like model with a calculated band mass of 0.42 free-electron masses binds it by roughly 0.053 eV. (+1/0) is shallow: no supercell had that charge, and a hydrogen-like model with a calculated band mass of 0.42 free-electron masses binds it by roughly 0.013 eV. No negative state was found to be stable in the gap.", "Counting from the valence-band top, the study from r²SCAN+rVV10's energies, in the same gap, has (+2/+1) shallow, about 0.053 eV from the conduction-band bottom by a hydrogen-like model; (+1/0) shallow, about 0.013 eV from the conduction-band bottom by a hydrogen-like model.", "At a charge of +2, its 2 nearest Ga (at first 2.47 Å away) move about 0.2 Å outwards.", "No run was made at a charge of +1 and 0, so a deeper state there isn't ruled out. No run was made at a negative charge, since the search stops where PBEsol shows no level of the defect's own for more electrons, so such a state isn't ruled out.", "The study in r²SCAN has these doubts, which the hybrid hasn't tested. With the Fermi level at the valence-band top, P on Si's site and a distant vacancy of P together cost 1.0 eV less, so there this vacancy may turn into such a pair.", "The remaining notes are on the crystal's structure and ground state.", "In r²SCAN+rVV10, a gap as narrow as this crystal's is often half the real one, or less."]}, "run_times": {"this_property": ["Our DFT code, r²SCAN single point, 2 runs (10 atoms): 6 s (36 k-points) and 14 s (144 k-points) on 4 vCPUs (AMD EPYC).", "Our DFT code, r²SCAN single point with band energies (10 atoms, 90 k-points, bands at 157 k-points): 9 s on 16 vCPUs (AMD EPYC).", "Our DFT code, r²SCAN single point with band energies, 2 runs (10 atoms): 15 s (90 k-points, bands at 35 k-points) and 36 s (72 k-points, bands at 4 k-points) on 4 vCPUs.", "Our DFT code, HSE06 single point with band energies, 4 runs (10 atoms, 70 k-points): from 1.9 min (bands at 4 k-points) to 9.0 min (bands at 8 k-points) on 16 vCPUs, summing to 18 min.", "Our DFT code, r²SCAN DFPT Γ-point phonons, permittivity and Born charges with their ground state (10 atoms, 144 k-points, further k-points of its own for the field's response): 3.4 min on 16 vCPUs (AMD EPYC).", "pydefect, finite-size charge corrections, 12 runs: 2 to 3 s each on 4 vCPUs (AMD EPYC), summing to 31 s.", "Its runs, timed or not, include those on the perfect crystal, and the semilocal search for the defect's structures."]}}